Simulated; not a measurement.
{"formula": "LiSeBr4", "space_group": "P-1", "property": "relaxed structure and formation energy", "method": {"name": "r²SCAN+rVV10", "program": "dft", "known_error": "On layered crystals in our tests, it missed measured formation enthalpies by 0.08 eV per atom and volumes by 1.9% on average. Its competing phases and elements may have used any of our builds. Put on one zero, their energies agreed within 0.13 meV per atom in nine of ten, but about one magnetic run in fifty ended in another state."}, "notes": ["A learned potential took the relaxation's first steps, and DFT finished it. No distortion of lower symmetry was looked for, except any that an order of spins or orbitals brings, so the crystal may be unstable against one.", "The hull is built from a list of measured and predicted phases of these elements, in the same method. Most of those were relaxed by a learned potential and then loosely by DFT, which in a few left the potential's cell as it was.", "A label such as Br1 counts that element's sites, in the structure's order.", "The formation energy is relative to bcc Li, trigonal Se and solid Br₂.", "Our list of phases has no other structure of this formula, so none was compared.", "Its gap is called direct or indirect in the zone of the magnetic cell, which is twice as large as the crystal's primitive cell and folds its bands.", "r²SCAN+rVV10 can choose the wrong magnetic order, or give one to a crystal that really has none."], "caution": "Some of these results are doubtful; see the notes after them.", "structure": {"cell": {"a": 4.132, "b": 6.536, "c": 6.345, "alpha": 99.73, "beta": 101.35, "gamma": 94.38}, "sites": [["Li", "1a", 0, 0, 0], ["Se", "1e", 0.5, 0.5, 0], ["Br", "2i", 0.1633, 0.3738, 0.2541], ["Br", "2i", 0.4055, 0.1328, 0.7587]], "relaxed_in": "r²SCAN+rVV10", "before_relaxation": {"source": "a calculated one from the Alexandria database", "space_group": "P-1", "cell": {"a": 4.247, "b": 6.661, "c": 6.968, "alpha": 98.33, "beta": 100.22, "gamma": 94.89}, "sites": [["Li", "1a", 0, 0, 0], ["Se", "1e", 0.5, 0.5, 0], ["Br", "2i", 0.1544, 0.3689, 0.2285], ["Br", "2i", 0.4124, 0.1419, 0.7823]]}}, "values": {"formation_energy_eV_per_atom": -0.626, "energy_above_hull_meV_per_atom": 55, "cohesive_energy_eV_per_atom": 2.33, "band_gap_eV": 0.17, "gap_is_direct": false, "least_direct_gap_eV": 0.41, "density_g_per_cm3": 4.09, "volume_Å3_per_atom": 27.42, "magnetic_order": "antiferromagnetic", "kind_of_order_is_decided_in_this_method": true, "net_moment_μB_per_formula_unit": 0.0, "dimensions_of_bonding": 2, "is_polar": false, "nearest_neighbours_Å": {"Se–Br": 2.52, "Li–Br": 2.65}, "neighbours": {"Li": "6 Br (2 at 2.65, 2 at 2.67 and 2 at 2.90 Å) [LiBr₆ octahedron, angles 84 to 96°]", "Se": "4 Br (2 at 2.52 and 2 at 2.58 Å) [SeBr₄ square]", "Br1": "1 Se at 2.52 Å and 1 Li at 2.65 Å", "Br2": "1 Se at 2.58 Å and 2 Li at 2.67 and 2.90 Å"}, "lowest_mixture_of_other_formulas": [{"formula": "Li2SeBr6", "space_group": "R-3", "share_of_atoms": 0.75, "formation_energy_eV_per_atom": -0.865, "structure_is_from": "our own calculations"}, {"formula": "SeBr4", "space_group": "C2/c", "share_of_atoms": 0.208, "formation_energy_eV_per_atom": -0.154, "structure_is_by_analogy": true}, {"formula": "Se", "share_of_atoms": 0.042}], "energy_above_that_mixture_meV_per_atom": 55}, "notes_on_the_results": {"notes": ["Through its 6 Br, Li shares edges with 2 Li and 2 Se, and corners with 2 Se. Through its 4 Br, Se shares edges with 2 Li, and corners with 2 Li.", "The strongest bonds, judged by their lengths, form layers, and the shortest contact between those is Br–Br at 3.70 Å.", "In r²SCAN+rVV10, a gap as narrow as this crystal's is often half the real one, or less."]}, "run_times": {"relaxation_and_ground_state": ["The learned potential PET-MAD, first guess at the structure, which DFT may not use (6 atoms): 18 s on 4 vCPUs (AMD EPYC).", "r²SCAN+rVV10 single point, 3 runs (6 atoms): from 9 s (128 k-points, light settings) to 14 s (60 k-points, spin-polarised) on 4 vCPUs (Intel Xeon), summing to 33 s.", "r²SCAN+rVV10 single point, 15 runs (spin-polarised, light settings): from 6 s (6 atoms, 112 k-points) to 15 s (6 atoms, 120 k-points) on 16 vCPUs (Intel Xeon), summing to 2.4 min.", "r²SCAN+rVV10 relaxation, 3 runs: from 26 s (6 atoms, 576 k-points, 5 steps) to 87 s (12 atoms, 288 k-points, spin-polarised, 4 steps) on 16 vCPUs (Intel Xeon), summing to 2.3 min.", "r²SCAN+rVV10 single point with band energies, 2 runs (12 atoms, 288 k-points, spin-polarised): 32 s (bands at 54 k-points) and 38 s (bands at 238 k-points) on 16 vCPUs (Intel Xeon).", "Together these used 98 vCPU-minutes."]}}